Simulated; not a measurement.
{"formula": "HfO2", "space_group": "P2_1/c", "property": "relaxed structure and ground state", "method": {"name": "r²SCAN0", "program": "dft", "in_general": "The crystal is relaxed with density functional theory in a plane-wave PAW code, using r²SCAN0, a hybrid of r²SCAN with a quarter of exact exchange, with spin. DFT starts from a learned potential's guess (PET-MAD or PET-OMat) where that lies near the starting structure, and from the starting structure too where the guess goes far. A few collinear magnetic orders are tried wherever a moment survives, and the relaxation keeps the starting symmetry unless such an order lowers it. All this is at 0 K, for perfectly ordered crystals, without zero-point energy, spin–orbit coupling, a Hubbard U or long-range dispersion forces. Here r²SCAN relaxes each crystal first and searches its magnetic orders. r²SCAN0 then relaxes it again on a coarser k-mesh, and its energy is corrected to the usual mesh by the change that r²SCAN shows between the two. In HSE06, where we tested it, that leaves an error of about 2 meV per atom in an insulator, and up to 20 in a metal. Where both functionals give a crystal no moments and a gap of over 0.15 eV, and r²SCAN shows that the coarser mesh displaces its structure, that is corrected in the same way."}, "structure": {"cell": {"a": 5.1, "b": 5.162, "c": 5.273, "beta": 99.4}, "sites": [["Hf", "4e", 0.2242, 0.0409, 0.292], ["O", "4e", 0.0511, 0.7425, 0.5211], ["O", "4e", 0.4296, 0.1665, 0.6553]], "relaxed_in": "r²SCAN0", "starting_structure": "a measured one from the Crystallography Open Database", "before_relaxation": {"space_group": "P2_1/c", "cell": {"a": 5.118, "b": 5.186, "c": 5.284, "beta": 99.35}, "sites": [["Hf", "4e", 0.2245, 0.0397, 0.292], ["O", "4e", 0.0513, 0.7419, 0.5199], ["O", "4e", 0.4258, 0.1684, 0.6533]]}}, "values": {"volume_Å3_per_atom": 11.41, "density_g_per_cm3": 10.21, "formation_energy_eV_per_atom": -3.879, "band_gap_eV": 6.87, "least_direct_gap_eV": 6.94, "magnetic_order": "none"}, "measured": ["Measured at an unlisted temperature: a = 5.118 Å, b = 5.186 Å, c = 5.284 Å and β = 99.35° (Journal of Solid State Chemistry 179, 512, 2006; COD 1528988). The relaxed volume is 1.0% smaller. In the measured cell, the relaxed fractional coordinates put every atom within 0.03 Å of its measured place."], "notes_on_the_results": {"notes": ["Relaxed HfO₂: space group P2_1/c, 12 atoms in the primitive cell, 11.41 Å³ per atom, 10.21 g/cm³", "Neighbours: Hf has 7 O at 2.04 to 2.24 Å. O1 has 4 Hf at 2.13 to 2.24 Å. O2 has 3 Hf (1 at 2.04, 1 at 2.05 and 1 at 2.13 Å). The shortest Hf–Hf distance is 3.30 Å.", "Formation energy: −3.879 eV per atom, from hcp Hf (space group P6_3/mmc) and O₂ molecules.", "Magnetism: no moments.", "r²SCAN had relaxed the crystal to 11.54 Å³ per atom.", "Band gap (r²SCAN0): 6.87 eV, indirect, from Γ to the zone-boundary point k = (0.5, 0, 0). The least direct gap is 6.94 eV, at a point near k = (0.45, 0, 0.13). On this structure r²SCAN's gap is 4.65 eV, and its least direct gap is 4.72 eV. Here k is in the reciprocal axes of the conventional cell."]}, "run_times": {"this_calculation": ["r²SCAN single point, 4 runs (12 atoms): from 5 s (3×3×3 k-mesh) to 34 s (72 k-points, spin-polarised) on 4 vCPUs, summing to 78 s.", "r²SCAN relaxation (12 atoms, 72 k-points, 7 steps): 47 s on 4 vCPUs (AMD EPYC).", "r²SCAN0 relaxation (12 atoms, 3×3×3 k-mesh, 5 steps): 84 s on 16 vCPUs (AMD EPYC).", "r²SCAN single point with band energies (12 atoms, 72 k-points, bands at 147 k-points): 6 s on 16 vCPUs (AMD EPYC).", "r²SCAN single point with band energies, 3 runs (12 atoms, 72 k-points): from 11 s to 14 s (both of those: bands at 10 k-points) on 4 vCPUs (Intel Xeon), summing to 37 s.", "r²SCAN0 single point with band energies (12 atoms, 40 k-points, bands at 4 k-points): 30 s on 16 vCPUs (AMD EPYC).", "Together these used 43 vCPU-minutes."]}}